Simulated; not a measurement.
{"formula": "ScAu2Zn2Ga", "space_group": "P-3m1", "property": "Mössbauer parameters", "of": {"nucleus": "197Au"}, "method": {"name": "r²SCAN", "program": "dft", "known_error": "Those of linear gold(I) were 11 to 38% too small, and those of square-planar gold(III) up to 1.9 mm/s off, most of all where the measured one is near zero."}, "notes": ["Spin–orbit coupling is left out, which can move the gradients at and beside Au. In our tests it moved some heavy elements' by next to nothing, and Bi's in Bi₂Se₃ by over half.", "The line was fitted to shifts from −1.47 to +2.45 mm/s, so one outside that range may be further off."], "structure": {"cell": {"a": 4.488, "c": 5.816}, "sites": [["Sc", "1a", 0, 0, 0], ["Au", "2d", "1/3", "2/3", 0.2466], ["Zn", "2d", "1/3", "2/3", 0.7423], ["Ga", "1b", 0, 0, 0.5]], "relaxed_in": "r²SCAN", "starting_structure": "a calculated one from the Alexandria database"}, "values": {"sites": {"Au": {"isomer_shift_mm_per_s": null, "quadrupole_splitting_mm_per_s": 1.86, "Vzz_1e21_V_per_m2": 17.5, "asymmetry": 0, "Vzz_axis": "along c (towards a neighbouring Zn)"}}}, "ground_state": {"method": "r²SCAN", "program": "dft", "energy_above_hull_meV_per_atom": 66, "magnetic_order": "none"}, "notes_on_the_results": {"notes": ["The parameters are for atoms at rest. Velocities are for the γ ray of 77.3 keV. The splitting has the sign of eQVzz, for the ground level's tabulated quadrupole moment Q of +547 mb (Stone, IAEA, INDC(NDS)-0833, 2021).", "At Au the isomer shift comes out as +4.68 mm/s.", "By Löwdin's projections in the DFT code, Au's d orbitals hold 9.68 electrons, and dxy + dx²−y² − (dxz + dyz)/2 − dz² is −0.04, with z along the axis of Vzz. These counts move charge from anions to cations, so they compare only between sites with like neighbours, and to about 0.03 electron. A positive imbalance makes Vzz more positive, but uneven p orbitals, which aren't counted, often outweigh it.", "The isomer shift is against a source in Pt, from the density at the nucleus by a straight line that is fitted to the measured shifts of 12 sites. It misses those by nearly a fifth of their range, so the shift isn't given as a value."]}, "run_times": {"this_property": ["r²SCAN single point with electric field gradients (6 atoms, 3,888 k-points): 75 s on 4 vCPUs (Intel Xeon).", "r²SCAN single point with electric field gradients on a coarser k-mesh as a check (6 atoms, 2,112 k-points): 47 s on 4 vCPUs (Intel Xeon).", "r²SCAN single point (6 atoms, 972 k-points): 22 s on 4 vCPUs (AMD EPYC).", "Together these used 9.6 vCPU-minutes."]}}